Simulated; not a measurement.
{"series": "Ions by the loss of NH2 from GeF(NH2)ₙ, in the gas", "what_changes": "the number of NH2 ligands, n", "about": "These values are gathered from the members' own records, and the series may have further members that aren't given here. A pair of members is compared in the methods that have both. The methods disagree on it if two put it in opposite orders, each by more than any stated margin, and it's otherwise too close to tell if one is within that margin. Signs are counted likewise. A percentage is null where the mean size is within the margin. Agreement between methods doesn't show that they're right.", "quantities": [{"quantity": "the threshold at 0 K of dissociative attachment, with the electron on what is lost, in eV", "methods_and_checks": ["A threshold is the least energy that an electron has to bring for the parts at rest, with no barrier or resonance calculated, and a negative one means that the step gives out energy. Single points in PySCF, in a triple-zeta basis with diffuse functions (quadruple zeta for CCSD(T)), on ωB97X-D3(BJ) structures, with a shared spin–orbit shift and, unless the value is vertical, zero-point energy. A member may never have been made. Each ion has the lowest form that any start reached. Other isomers weren't searched for, and may lie lower. Thresholds of attachment aren't checked against measurements."], "members": [{"member": "e⁻ + GeF(NH2) → GeF + NH2⁻", "ωB97M-V": 3.19, "PBE0-D3(BJ)": 3.25, "r²SCAN-D4": 3.24, "B2GP-PLYP-D3(BJ)": 3.23, "CCSD(T)": 3.18}, {"member": "e⁻ + GeF(NH2)2 → GeF(NH2) + NH2⁻", "ωB97M-V": 0.63, "PBE0-D3(BJ)": 0.87, "r²SCAN-D4": 0.86, "B2GP-PLYP-D3(BJ)": 0.71, "CCSD(T)": 0.64}, {"member": "e⁻ + GeF(NH2)3 → GeF(NH2)2 + NH2⁻", "ωB97M-V": 3.12, "PBE0-D3(BJ)": 3.12, "r²SCAN-D4": 2.97, "B2GP-PLYP-D3(BJ)": 3.15, "CCSD(T)": 3.17}], "agreement": {"margin": 0.05, "all methods": {"on_each_member's_sign": {"agree": 3, "disagree": 0}, "on_each_pair's_order": {"agree": 2, "disagree": 0, "too_close_to_tell": 1}}, "PBE0-D3(BJ) against ωB97M-V": {"on_each_member's_sign": {"agree": 3, "disagree": 0}, "on_each_pair's_order": {"agree": 3, "disagree": 0}, "mean_difference": 0.1, "mean_absolute_difference_as_percent_of_the_mean_size": 4.3, "mean_absolute_difference_in_changes_between_members_as_percent_of_their_mean_size": 9.4}, "r²SCAN-D4 against ωB97M-V": {"on_each_member's_sign": {"agree": 3, "disagree": 0}, "on_each_pair's_order": {"agree": 3, "disagree": 0}, "mean_difference": 0.0433, "mean_absolute_difference_as_percent_of_the_mean_size": 6.2, "mean_absolute_difference_in_changes_between_members_as_percent_of_their_mean_size": 14.8}, "B2GP-PLYP-D3(BJ) against ωB97M-V": {"on_each_member's_sign": {"agree": 3, "disagree": 0}, "on_each_pair's_order": {"agree": 3, "disagree": 0}, "mean_difference": 0.05, "mean_absolute_difference_as_percent_of_the_mean_size": 2.2, "mean_absolute_difference_in_changes_between_members_as_percent_of_their_mean_size": 2.0}, "CCSD(T) against ωB97M-V": {"on_each_member's_sign": {"agree": 3, "disagree": 0}, "on_each_pair's_order": {"agree": 2, "disagree": 0, "too_close_to_tell": 1}, "mean_difference": 0.0167, "mean_absolute_difference_as_percent_of_the_mean_size": 1.0, "mean_absolute_difference_in_changes_between_members_as_percent_of_their_mean_size": 2.3}}}, {"quantity": "the threshold at 0 K of dissociative ionisation, in eV", "methods_and_checks": ["A threshold is the least energy that an electron has to bring for the parts at rest, with no barrier or resonance calculated, and a negative one means that the step gives out energy. Single points in PySCF, in a triple-zeta basis with diffuse functions (quadruple zeta for CCSD(T)), on ωB97X-D3(BJ) structures, with a shared spin–orbit shift and, unless the value is vertical, zero-point energy. A member may never have been made. Each ion has the lowest form that any start reached. Other isomers weren't searched for, and may lie lower. The check that follows covers only the members that are marked as within it. On 16 measured thresholds of dissociative ionisation (of halomethanes, three hydrides and three carbonyls), ωB97M-V is off by a mean of 0.25 eV (2.1%), which passes the limit of 3% that was set beforehand, as do its trends."], "members": [{"member": "e⁻ + GeF(NH2) → GeF⁺ + NH2 + 2 e⁻", "ωB97M-V": 11.29, "PBE0-D3(BJ)": 11.36, "r²SCAN-D4": 11.4, "B2GP-PLYP-D3(BJ)": 11.35, "CCSD(T)": 11.4}, {"member": "e⁻ + GeF(NH2)2 → GeF(NH2)⁺ + NH2 + 2 e⁻", "ωB97M-V": 10.92, "PBE0-D3(BJ)": 10.98, "r²SCAN-D4": 10.97, "B2GP-PLYP-D3(BJ)": 11.0, "CCSD(T)": 11.09}, {"member": "e⁻ + GeF(NH2)3 → GeF(NH2)2⁺ + NH2 + 2 e⁻", "ωB97M-V": 10.87, "PBE0-D3(BJ)": 10.78, "r²SCAN-D4": 10.72, "B2GP-PLYP-D3(BJ)": 10.85, "CCSD(T)": 10.94}], "agreement": {"margin": 0.05, "all methods": {"on_each_member's_sign": {"agree": 3, "disagree": 0}, "on_each_pair's_order": {"agree": 2, "disagree": 0, "too_close_to_tell": 1}}, "PBE0-D3(BJ) against ωB97M-V": {"on_each_member's_sign": {"agree": 3, "disagree": 0}, "on_each_pair's_order": {"agree": 2, "disagree": 0, "too_close_to_tell": 1}, "mean_difference": 0.0133, "mean_absolute_difference_as_percent_of_the_mean_size": 0.7, "mean_absolute_difference_in_changes_between_members_as_percent_of_their_mean_size": 38.1}, "r²SCAN-D4 against ωB97M-V": {"on_each_member's_sign": {"agree": 3, "disagree": 0}, "on_each_pair's_order": {"agree": 2, "disagree": 0, "too_close_to_tell": 1}, "mean_difference": 0.00333, "mean_absolute_difference_as_percent_of_the_mean_size": 0.9, "mean_absolute_difference_in_changes_between_members_as_percent_of_their_mean_size": 61.9}, "B2GP-PLYP-D3(BJ) against ωB97M-V": {"on_each_member's_sign": {"agree": 3, "disagree": 0}, "on_each_pair's_order": {"agree": 2, "disagree": 0, "too_close_to_tell": 1}, "mean_difference": 0.04, "mean_absolute_difference_as_percent_of_the_mean_size": 0.5, "mean_absolute_difference_in_changes_between_members_as_percent_of_their_mean_size": 23.8}, "CCSD(T) against ωB97M-V": {"on_each_member's_sign": {"agree": 3, "disagree": 0}, "on_each_pair's_order": {"agree": 2, "disagree": 0, "too_close_to_tell": 1}, "mean_difference": 0.117, "mean_absolute_difference_as_percent_of_the_mean_size": 1.1, "mean_absolute_difference_in_changes_between_members_as_percent_of_their_mean_size": 23.8}}}, {"quantity": "the threshold at 0 K of dissociative attachment, with the electron on what remains, in eV", "methods_and_checks": ["A threshold is the least energy that an electron has to bring for the parts at rest, with no barrier or resonance calculated, and a negative one means that the step gives out energy. Single points in PySCF, in a triple-zeta basis with diffuse functions (quadruple zeta for CCSD(T)), on ωB97X-D3(BJ) structures, with a shared spin–orbit shift and, unless the value is vertical, zero-point energy. A member may never have been made. Each ion has the lowest form that any start reached. Other isomers weren't searched for, and may lie lower. Thresholds of attachment aren't checked against measurements."], "members": [{"member": "e⁻ + GeF(NH2) → GeF⁻ + NH2", "ωB97M-V": 2.96, "PBE0-D3(BJ)": 2.75, "r²SCAN-D4": 2.65, "B2GP-PLYP-D3(BJ)": 2.95, "CCSD(T)": 2.93}, {"member": "e⁻ + GeF(NH2)2 → GeF(NH2)⁻ + NH2", "ωB97M-V": 1.21, "PBE0-D3(BJ)": 1.22, "r²SCAN-D4": 1.18, "B2GP-PLYP-D3(BJ)": 1.27, "CCSD(T)": 1.25}, {"member": "e⁻ + GeF(NH2)3 → GeF(NH2)2⁻ + NH2", "ωB97M-V": 1.6, "PBE0-D3(BJ)": 1.64, "r²SCAN-D4": 1.5, "B2GP-PLYP-D3(BJ)": 1.68, "CCSD(T)": 1.71}], "agreement": {"margin": 0.05, "all methods": {"on_each_member's_sign": {"agree": 3, "disagree": 0}, "on_each_pair's_order": {"agree": 3, "disagree": 0}}, "PBE0-D3(BJ) against ωB97M-V": {"on_each_member's_sign": {"agree": 3, "disagree": 0}, "on_each_pair's_order": {"agree": 3, "disagree": 0}, "mean_difference": -0.0533, "mean_absolute_difference_as_percent_of_the_mean_size": 4.5, "mean_absolute_difference_in_changes_between_members_as_percent_of_their_mean_size": 14.3}, "r²SCAN-D4 against ωB97M-V": {"on_each_member's_sign": {"agree": 3, "disagree": 0}, "on_each_pair's_order": {"agree": 3, "disagree": 0}, "mean_difference": -0.147, "mean_absolute_difference_as_percent_of_the_mean_size": 7.6, "mean_absolute_difference_in_changes_between_members_as_percent_of_their_mean_size": 16.0}, "B2GP-PLYP-D3(BJ) against ωB97M-V": {"on_each_member's_sign": {"agree": 3, "disagree": 0}, "on_each_pair's_order": {"agree": 3, "disagree": 0}, "mean_difference": 0.0433, "mean_absolute_difference_as_percent_of_the_mean_size": 2.6, "mean_absolute_difference_in_changes_between_members_as_percent_of_their_mean_size": 5.1}, "CCSD(T) against ωB97M-V": {"on_each_member's_sign": {"agree": 3, "disagree": 0}, "on_each_pair's_order": {"agree": 3, "disagree": 0}, "mean_difference": 0.04, "mean_absolute_difference_as_percent_of_the_mean_size": 3.1, "mean_absolute_difference_in_changes_between_members_as_percent_of_their_mean_size": 8.0}}}]}